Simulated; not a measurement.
{"formula": "AgPdBr4", "space_group": "C2/c", "property": "effective masses", "method": {"name": "r²SCAN+rVV10 without spin–orbit coupling or phonons, as the bare bands' conductivity masses, averaged over each edge's carriers at 300 K", "program": "The DFT code and BoltzTraP2 26.3.1", "known_error": "We have no test on magnets, whose masses depend strongly on the functional."}, "notes": ["A carrier's mass is the harmonic mean over directions.", "The distance to the next band is the least at one k-point, among the states within 0.1 eV of the edge.", "The moments are held in their order, which a real crystal may have lost at 300 K. Another order, even of nearly the same energy, can halve or double a heavy mass.", "Coordinates of k are in the reciprocal axes of the conventional cell.", "The remaining notes are on the crystal's structure and ground state.", "Without a U, the gap in r²SCAN+rVV10 of a compound with moments on an open d shell can be several times too narrow.", "r²SCAN+rVV10 can choose the wrong magnetic order, or give one to a crystal that really has none."], "caution": "Some of these results are doubtful; see the notes after them.", "structure": {"cell": {"a": 15.851, "b": 3.878, "c": 11.953, "beta": 122.6}, "sites": [["Ag", "4e", 0, 0.2188, 0.25], ["Pd", "4c", 0.25, 0.25, 0], ["Br", "8f", 0.0779, 0.2562, 0.9576], ["Br", "8f", 0.2012, 0.2965, 0.3269]], "relaxed_in": "r²SCAN+rVV10", "starting_structure": "a calculated one from the Alexandria database"}, "values": {"electron_mass_mₑ": 2.5, "electron_masses_by_direction_mₑ": {"along b": 1.2, "at 3° from c": 3.5, "at 3° from the normal to the bc plane": 13}, "electron_mass_within_layers_mₑ": 2.1, "electron_density_of_states_mass_mₑ": 7.1, "effective_density_of_conduction_states_at_300_K_per_cm3": 4.8e+20, "conduction_bottom_at": "near k = (0.15, 0.23, −0.56)", "distance_to_the_next_conduction_band_of_its_spin_eV": 0.08, "hole_mass_mₑ": 1.5, "hole_masses_by_direction_mₑ": {"along b": 1.0, "at 14° from the normal to the bc plane": 1.6, "at 14° from c": 2.7}, "hole_mass_within_layers_mₑ": 1.3, "hole_density_of_states_mass_mₑ": 1.6, "effective_density_of_valence_states_at_300_K_per_cm3": 5.3e+19, "valence_top_at": "zone-boundary point k = (1, 0, 0)", "distance_to_the_next_valence_band_of_its_spin_eV": 0.04}, "ground_state": {"method": "r²SCAN+rVV10", "program": "dft", "energy_above_hull_meV_per_atom": 28, "magnetic_order": "antiferromagnetic"}, "notes_on_the_results": {"notes": ["HSE06 puts the conduction bottom near k = (1.03, 0.21, −0.39), so the electrons' masses may differ from these.", "The gap of these bands, 0.18 eV, is well under HSE06's, 0.96, so their edges may be other states than the real ones, or have other shapes.", "The remaining notes are on the crystal's structure and ground state.", "The crystal's relaxation began in space group P-1 with 12 atoms in the primitive cell, and ended within 0.03 Å of the higher symmetry of space group C2/c."]}, "run_times": {"this_property": ["r²SCAN+rVV10 single point with band energies, 6 runs (12 atoms, 140 k-points, spin-polarised): from 9 s (bands at 1 k-point) to 81 s (bands at 320 k-points) on 16 vCPUs, summing to 4.3 min.", "BoltzTraP2, band interpolation and Boltzmann transport (12 atoms, 14 bands, 618 irreducible k-points): 8 s on 4 vCPUs (AMD EPYC).", "Together these used 70 vCPU-minutes."]}}